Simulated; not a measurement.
{"formula": "TaPtCu", "space_group": "Imm2", "property": "plasma frequency and Fermi velocity", "method": {"name": "r²SCAN", "program": "The DFT code and BoltzTraP2 26.3.1", "known_error": "In our tests on 28 metals, its plasma frequencies missed the measured ones by 13% in the median and were mostly too high, most of all in the magnets Fe and FeSn, at 1.7 and 2.6 times the measured."}, "notes": ["BoltzTraP2 interpolated the bands from 711 irreducible k-points. The sums over the Fermi surface are at 300 K, without spin–orbit coupling. The plasma frequency is Drude's, unscreened. All electrons are taken to have one mean free path λ, which isn't calculated. Correlations that make electrons heavier are left out."], "values": {"plasma_frequency_eV": 5.35, "rms_fermi_velocity_1e5_m_per_s": 6.33, "resistivity_times_mean_free_path_1e-16_ohm_m2": 11.3, "lowest_plasma_frequency_eV": 3.29, "highest_plasma_frequency_eV": 6.82, "resistivity_times_mean_free_path_along_best_axis_1e-16_ohm_m2": 7.35, "resistivity_times_mean_free_path_along_worst_axis_1e-16_ohm_m2": 28.4}, "structure": {"cell": {"a": 2.797, "b": 3.888, "c": 8.156}, "sites": [["Ta", "2a", 0, 0, 0], ["Pt", "2a", 0, 0, 0.3295], ["Cu", "2a", 0, 0, 0.6664]], "relaxed_in": "r²SCAN", "starting_structure": "a calculated one from the Alexandria database"}, "ground_state": {"method": "r²SCAN", "program": "dft", "energy_above_hull_meV_per_atom": 29, "magnetic_order": "none"}, "notes_on_the_results": {"notes": ["The plasma frequency is 6.82 eV along a, 5.34 along b and 3.29 along c, with a root mean square of 5.35. On their own k-mesh, these sums have 0.40 states per eV and atom at the Fermi level.", "The resistivity times λ is 7.35 × 10⁻¹⁶ Ω m² along a, 10.5 along b and 28.4 along c, with a harmonic mean of 11.3."]}, "run_times": {"this_property": ["r²SCAN single point with band energies, 3 runs (3 atoms, 1,024 k-points): from 15 s (bands at 249 k-points) to 25 s (bands at 711 k-points) on 4 vCPUs (AMD EPYC), summing to 57 s.", "BoltzTraP2, band interpolation and Boltzmann transport, 2 runs (3 atoms, 3 bands): 7 s (249 irreducible k-points) and 8 s (711 irreducible k-points) on 4 vCPUs (AMD EPYC).", "Together these used 4.8 vCPU-minutes."]}}